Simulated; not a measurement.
{"title": "First ligand exchange, on hydroxylated wurtzite ZnO(0001), with 5.6 bridging OH per nm²: MoO₂Cl₂ binds at O–H and loses Cl as HCl", "sort": "first ligand exchange", "process": "Steps of this sort occur in a precursor's half-cycle of atomic layer deposition. These molecules and this surface are one of many combinations that were calculated for comparison, and need not be a working process.", "equation": "O–H* + MoO₂Cl₂ → O–MoO₂Cl* + HCl", "notation": "A star marks what is bound to the surface.", "surface": "hydroxylated wurtzite ZnO(0001), with 5.6 bridging OH per nm²", "molecules": ["MoO₂Cl₂, dichlorodioxomolybdenum", "HCl, hydrogen chloride"], "series": [{"series": "on several surfaces: MoO₂Cl₂ binds at X–H and loses Cl as HCl", "what_changes": "the surface", "here": "hydroxylated wurtzite ZnO(0001), with 5.6 bridging OH per nm²"}], "method": {"slab": "The slab was cut from the bulk crystal, with 4 bilayers, of which the lowest 2 are held. It has one OH for every two top Zn, at places that were sought with the learned potential PET-MAD and ranked in r²SCAN+rVV10. Its back has H on half of the O, which fills its bands. The cell has r²SCAN+rVV10's own lattice constants. The slab is undoped, so the field of the crystal's spontaneous polarisation isn't screened by carriers. For this record DFT relaxed all but the 54 held atoms of the slab's 114 (Zn₄₈H₁₂O₅₄), in a periodic cell of 11.17 by 11.17 Å at 120° (1.08 nm²) that is 27.5 Å high.", "dft": "Plane-wave PAW DFT in our DFT code, with a cutoff of 540 eV (around which the plane waves fade out), the Γ point alone, Gaussian smearing of 0.01 eV and a dipole correction. Each gas is one molecule in a box, at the same cutoff. Structures were converged on r²SCAN+rVV10's own forces, to 0.03 eV/Å unless a doubt says otherwise, by our optimiser, in which a learned potential only chooses the next point. Each energy is then a single point with a search for lower electronic states, magnetic ones included. The values in HSE06-D3(BJ), rev-vdW-DF2, RPBE and ωB97M-V are such single points on r²SCAN+rVV10's structures, and not those methods' own minima or saddles. RPBE has no dispersion term, so can put a state that dispersion binds, as it does a large adsorbed molecule, far too high.", "search": "Paths were searched with the potential PET-MAD (PET-MAD-S 1.6, learned from r²SCAN without spin), with D3(BJ) added. From 16 choices of reacting atoms it relaxed 235 poses with the bonds half made, tried to climb from 45 of them to saddles, and drove the bonds from 52 other starts, and found 8 paths, repeats included. The choices were of these sorts: at an OH bonded to three Zn, with that group's own hydrogen; at an OH bonded to three Zn, with the proton of a neighbour, an OH bonded to three Zn; at an O atom bonded to four Zn, with the proton of a neighbour, an OH bonded to three Zn; at an OH bonded to three Zn, with that group's own hydrogen, from a start that also touches an O atom bonded to four Zn; at an OH bonded to three Zn, with that group's own hydrogen, from a start that also touches an OH bonded to three Zn. A second learned potential made 164 further searches for saddles and relaxed 200 poses of the adsorbed gas. 3 of the lowest paths were then tried in DFT. The record gives one that runs downhill from the gas if there is one, and otherwise the lowest, preferring those without side reactions. Each saddle has a negative curvature in DFT, and was followed down on both sides. A lower path, or another reaction altogether, may exist. Any barrier between the gas and the path's start wasn't searched for in DFT.", "zero_point_terms": "They are harmonic, from the vibrations of 14 atoms at and around the reacting bonds, with all the others held. Each is for r²SCAN+rVV10's own states, and needn't suit a method whose value is between others. ", "warnings": "The optimiser's points go through the program's interface for dynamics, which can warn of a trajectory's energy whenever the search jumps to an unrelated structure. A real change of electronic state at a given structure shows against its single point, and is then listed as a doubt."}, "known_errors": ["This sort of step missed our check against measurements. Against 4 measured apparent activation energies, of silanes with silica's OH and of water with Al–CH₃, with zero-point terms added, r²SCAN+rVV10 was off by 0.27 eV on average (31% of their mean size), and too low in 2. On the same structures the error was 0.26 eV (30%) in HSE06-D3(BJ), 0.28 eV (33%) in rev-vdW-DF2, 0.48 eV (56%) in RPBE. Of 5 differences over 0.3 eV between those cases, r²SCAN+rVV10 had the right sign in 3, and was off by 0.45 eV (55%) on average. One reference was measured in supercritical CO₂, and one is our slope through two measured rates. No barrier of a metal precursor, or on a nitride, was checked. As a rough test of energies, one molecule's ligand exchanges in r²SCAN+rVV10 released this share of a whole cycle's measured heat, which includes the film's condensation: 72% for Al₂O₃.", "In 97 random steps of this kind, searched with one potential, a second search with twice the tries found a path more than 0.1 eV lower, or one with no barrier, in 16, where barriers averaged 0.9 eV. Three slower ones hadn't ended, and neither search can find a mechanism that wasn't among its routes.", "On our structures, mostly of non-metals, VASP's single points repeated 133 of r²SCAN+rVV10's barriers to 0.008 eV on average (1% of their mean size), and 159 reaction energies to 0.012 eV (1%). A finer k-mesh moved such values by under 0.01 eV on average (under 1%), and by 0.17 eV at most.", "Energies are electronic ones, extrapolated to no smearing, with no zero-point, thermal or entropy terms and no spin–orbit coupling. They hold for this slab and coverage, and the slab's size wasn't varied for this case."], "doubts": ["Some of these results are doubtful; see the notes after them."], "reacting_bonds": {"site_and_mechanism": "at an OH bonded to three Zn, with that group's own hydrogen, from a start that also touches an OH bonded to three Zn (as the search began, since a pair that it drew together doesn't meet on the path)", "bonds_to_form": ["H109–Cl118", "Mo115–O103"], "bonds_to_break": ["O103–H109"], "pairs_that_the_search_drew_together": ["Mo115–O106"], "bonds_free_to_break_or_stay": ["Mo115–Cl118"]}, "outcome": "One saddle was found on the path. The path's largest rise is from the adsorbed complex to the products apart.", "values": [{"quantity": "barrier"}, {"quantity": "saddle's energy from the gas"}, {"quantity": "reverse barrier"}, {"quantity": "largest rise", "definition": "Each method's own largest rise from one state to a later one, between the reactants and the products, among the states that it calculated. In r²SCAN+rVV10 it's from the adsorbed complex to the products apart.", "eV": {"r²SCAN+rVV10": 1.54, "HSE06-D3(BJ)": 1.61, "rev-vdW-DF2": 1.35, "RPBE": 1.13, "ωB97M-V": 1.54}, "agreement": "The slab's 4 methods with dispersion span 0.26 eV, or 17% of r²SCAN+rVV10's value.", "zero_point_term_to_add_eV": {"r²SCAN+rVV10": -0.17}}, {"quantity": "adsorption energy", "definition": "The energy of the adsorbed complex less that of the reactants apart. It's negative where the gas binds. The value includes a change of the surface's own, in which Zn98–O104, Zn102–O106 and O106–H112 parted. Only places near the reacting sites were searched.", "eV": {"r²SCAN+rVV10": -3.13, "HSE06-D3(BJ)": -3.39, "rev-vdW-DF2": -2.7, "RPBE": -1.4, "ωB97M-V": -3.04}, "agreement": "The slab's 4 methods with dispersion agree on the sign, and span 0.69 eV, or 22% of r²SCAN+rVV10's value. RPBE, without dispersion, has the same sign as r²SCAN+rVV10.", "zero_point_term_to_add_eV": {"r²SCAN+rVV10": 0.1}}, {"quantity": "reaction energy", "definition": "The energy of the products apart less that of the reactants apart. It's negative where the step releases energy. The surface after was relaxed from this path's end, and may not be in its lowest form.", "eV": {"r²SCAN+rVV10": -1.59, "HSE06-D3(BJ)": -1.78, "rev-vdW-DF2": -1.37, "RPBE": -0.92, "ωB97M-V": -1.52}, "agreement": "The slab's 4 methods with dispersion agree on the sign, and span 0.41 eV, or 26% of r²SCAN+rVV10's value. RPBE, without dispersion, has the same sign as r²SCAN+rVV10.", "zero_point_term_to_add_eV": {"r²SCAN+rVV10": -0.08}}, {"quantity": "reaction energy to the lowest product found", "definition": "The same equation's energy, to the lowest product of a separate search over sites and conformers, which a learned potential proposed and DFT relaxed. No path to that product was calculated. This case's series take this value. Its route or site, before it relaxed: at an OH bonded to three Zn, with the proton of a neighbour, an OH bonded to three Zn. In it O103 is bonded to H112, Mo115 and Zn97; O106 is bonded to Mo115 and Zn102; H112 is bonded to O103; Mo115 is bonded to O116, O117, O106, O103 and Cl119. It's the lower of the two in r²SCAN+rVV10, but in RPBE the product of the plain reaction energy lies lower.", "eV": {"r²SCAN+rVV10": -1.97, "HSE06-D3(BJ)": -2.19, "rev-vdW-DF2": -1.66, "RPBE": -0.86, "ωB97M-V": -1.97}, "agreement": "The slab's 4 methods with dispersion agree on the sign, and span 0.53 eV, or 27% of r²SCAN+rVV10's value. RPBE, without dispersion, has the same sign as r²SCAN+rVV10."}, {"quantity": "reaction energy before anything leaves", "definition": "The energy of the path's end less that of the reactants apart.", "eV": {"r²SCAN+rVV10": -1.93, "HSE06-D3(BJ)": -2.12, "rev-vdW-DF2": -1.67, "RPBE": -0.89, "ωB97M-V": -1.81}, "agreement": "The slab's 4 methods with dispersion agree on the sign, and span 0.45 eV, or 23% of r²SCAN+rVV10's value. RPBE, without dispersion, has the same sign as r²SCAN+rVV10.", "zero_point_term_to_add_eV": {"r²SCAN+rVV10": -0.03}}, {"quantity": "desorption energy of what leaves", "definition": "The energy of the products apart less that of the path's end. It includes the surface's relaxation afterwards, and no barrier to it was searched for.", "eV": {"r²SCAN+rVV10": 0.35, "HSE06-D3(BJ)": 0.35, "rev-vdW-DF2": 0.3, "RPBE": -0.03, "ωB97M-V": 0.29}, "agreement": "The slab's 4 methods with dispersion agree on the sign, and span 0.06 eV, or 17% of r²SCAN+rVV10's value.", "zero_point_term_to_add_eV": {"r²SCAN+rVV10": -0.05}}], "states": {"about": "All of these are r²SCAN+rVV10's, unless a key names another method. An atom's number is its place in the cell, and a bonded neighbour is any atom within about 1.3 times the sum of the covalent radii, which at a saddle can be a mere contact. Energies count from the surface before the step, with any arriving gas far away. An imaginary wavenumber is from DFT's curvature along a direction that the optimiser's model gave, so its size is a lower limit. Stiff vibrations are the harmonic ones above 1300 cm⁻¹, of the atoms around the reacting bonds alone. A slab's gap and edges are those of the whole thin slab at its k-points, surface states and underside included, so they aren't the material's own. Where a molecule has no bound empty level, its LUMO is a state of its box. The dipole is the whole cell's, and is positive where its positive end is on top.", "in_order": [{"state": "the surface before the step", "is": "a minimum", "lengths_Å": {"O103–H109": 0.96}, "stiff_vibrations_per_cm": [3830, 3832], "bonded_neighbours_Å": {"O103": "H109 0.96, Zn97 2.09, Zn92 2.20, Zn95 2.20", "O106": "H112 0.96, Zn102 2.09, Zn92 2.20, Zn94 2.21", "H109": "O103 0.96"}, "bader_charges_e": {"O103": -1.25, "O106": -1.25, "H109": 0.54}, "gap_eV": {"r²SCAN+rVV10": 1.57, "HSE06-D3(BJ)": 2.86}, "band_edges_from_the_vacuum_eV": {"r²SCAN+rVV10": {"highest_filled": -4.23, "lowest_empty": -2.67}, "HSE06-D3(BJ)": {"highest_filled": -4.99, "lowest_empty": -2.13}}, "dipole_e_Å": 0.35}, {"state": "the arriving gas", "is": "a molecule of MoO₂Cl₂", "lengths_Å": {"Mo115–Cl118": 2.25}, "bonded_neighbours_Å": {"Mo115": "O116 1.68, O117 1.68, Cl119 2.25, Cl118 2.25", "Cl118": "Mo115 2.25"}, "bader_charges_e": {"Mo115": 2.46, "Cl118": -0.48}, "homo_lumo_gap_eV": {"r²SCAN+rVV10": 4.18, "HSE06-D3(BJ)": 5.28}}, {"state": "the adsorbed complex", "is": "a minimum off the path, the lowest that was found with the gas whole, which may lie at another site", "energy_eV": -3.13, "lengths_Å": {"Mo115–Cl118": 2.41, "Mo115–O106": 1.8, "O116–Zn98": 2.04}, "stiff_vibrations_per_cm": [3339, 3824], "bonded_neighbours_Å": {"Zn98": "O86 1.94, O89 1.96, O80 1.98, O116 2.04", "O106": "Mo115 1.80, Zn94 2.02", "Mo115": "O117 1.69, O116 1.77, O106 1.80, Cl118 2.41, Cl119 2.55", "O116": "Mo115 1.77, Zn98 2.04", "Cl118": "Mo115 2.41"}, "bader_charges_e": {"Zn98": 1.31, "O106": -1.06, "Mo115": 2.59, "O116": -1.02, "Cl118": -0.62, "sum over the atoms from the gas": -0.46}, "gap_eV": {"r²SCAN+rVV10": 1.63, "HSE06-D3(BJ)": 2.94}, "dipole_e_Å": -1.05, "other_bonds_since_the_reactants": "Zn92–Cl119, Zn98–O116 and O105–H112 formed, and Zn91–O105, Zn92–O106, Zn94–O105, Zn96–O108, Zn98–O104, Zn102–O106 and O106–H112 parted"}, {"state": "the path's start", "is": "a minimum", "energy_eV": -2.52, "lengths_Å": {"H109–Cl118": 2.77, "Mo115–O103": 1.96, "O103–H109": 1.02, "Mo115–O106": 4.35, "Mo115–Cl118": 2.35}, "other_bonds_since_the_reactants": "Zn92–O116, Zn93–O106, Zn99–O106 and Zn102–O117 formed, and Zn92–O103, Zn92–O106, Zn93–O107, Zn94–O106 and Zn95–O103 parted"}, {"state": "the saddle", "is": "a saddle", "energy_eV": -1.75, "lengths_Å": {"H109–Cl118": 1.65, "Mo115–O103": 1.85, "O103–H109": 1.12, "Mo115–O106": 4.32, "Mo115–Cl118": 3.26}, "angles_deg": {"O103–H109–Cl118": 159, "Mo115–Cl118–H109": 43, "H109–O103–Mo115": 101, "Cl118–Mo115–O103": 57}, "imaginary_wavenumber_per_cm": 92, "stiff_vibrations_per_cm": [1498, 3824], "bonded_neighbours_Å": {"O103": "H109 1.12, Mo115 1.85, Zn97 2.16", "O106": "H112 0.96, Zn102 2.10, Zn99 2.11, Zn93 2.11", "H109": "O103 1.12, Cl118 1.65", "Mo115": "O117 1.69, O116 1.71, O103 1.85, Cl119 2.25", "Cl118": "H109 1.65"}, "bader_charges_e": {"O103": -1.11, "O106": -1.24, "H109": 0.56, "Mo115": 2.58, "Cl118": -0.69}, "gap_eV": {"r²SCAN+rVV10": 1.38, "HSE06-D3(BJ)": 2.48}, "dipole_e_Å": -0.44, "other_bonds_since_the_reactants": "Zn92–O116, Zn93–O106 and Zn99–O106 formed, and Zn92–O103, Zn92–O106, Zn94–O106 and Zn95–O103 parted"}, {"state": "the path's end", "is": "a minimum", "energy_eV": -1.93, "lengths_Å": {"H109–Cl118": 1.31, "Mo115–O103": 1.77, "O103–H109": 1.87, "Mo115–O106": 4.33, "Mo115–Cl118": 3.75}, "stiff_vibrations_per_cm": [2585, 3796], "bonded_neighbours_Å": {"O103": "Mo115 1.77, Zn97 2.09", "O106": "H112 0.96, Zn102 2.06, Zn99 2.13, Zn93 2.15", "H109": "Cl118 1.31", "Mo115": "O117 1.70, O116 1.74, O103 1.77, Cl119 2.26", "Cl118": "H109 1.31"}, "bader_charges_e": {"O103": -1.03, "O106": -1.25, "H109": 0.36, "Mo115": 2.58, "Cl118": -0.39}, "gap_eV": {"r²SCAN+rVV10": 1.6, "HSE06-D3(BJ)": 2.91}, "dipole_e_Å": -0.45, "other_bonds_since_the_reactants": "Zn92–O116, Zn93–O106 and Zn99–O106 formed, and Zn92–O103, Zn92–O106, Zn94–O106 and Zn95–O103 parted"}, {"state": "the surface after the step", "is": "a minimum", "lengths_Å": {"Mo115–O103": 1.75, "Mo115–O106": 4.36}, "stiff_vibrations_per_cm": [3795], "bonded_neighbours_Å": {"O103": "Mo115 1.75, Zn97 2.05", "O106": "H112 0.96, Zn102 2.06, Zn99 2.13, Zn93 2.15", "Mo115": "O117 1.70, O103 1.75, O116 1.75, Cl119 2.28"}, "bader_charges_e": {"O103": -1.0, "O106": -1.25, "Mo115": 2.58}, "gap_eV": {"r²SCAN+rVV10": 1.6, "HSE06-D3(BJ)": 2.92}, "band_edges_from_the_vacuum_eV": {"r²SCAN+rVV10": {"highest_filled": -5.34, "lowest_empty": -3.74}, "HSE06-D3(BJ)": {"highest_filled": -6.13, "lowest_empty": -3.21}}, "dipole_e_Å": -0.32, "other_bonds_since_the_reactants": "Zn92–O116, Zn93–O106 and Zn99–O106 formed, and Zn92–O103, Zn92–O106, Zn94–O106 and Zn95–O103 parted"}, {"state": "the leaving gas", "is": "a molecule of HCl", "lengths_Å": {"H109–Cl118": 1.28}, "stiff_vibrations_per_cm": [2970], "bonded_neighbours_Å": {"H109": "Cl118 1.28", "Cl118": "H109 1.28"}, "bader_charges_e": {"H109": 0.29, "Cl118": -0.29}, "homo_lumo_gap_eV": {"r²SCAN+rVV10": 7.77, "HSE06-D3(BJ)": 8.29}}]}, "structures": {"about": "Positions in Å of the reacting groups and the atoms that hold them, with the vacuum along +z. The slab is periodic in its plane, so two bonded atoms may be printed a cell apart. The minima and saddles are r²SCAN+rVV10's.", "the path's start": "Zn92 0.87 7.97 15.30; Zn93 -4.67 4.95 15.58; Zn97 -2.02 9.57 15.25; Zn99 -1.92 3.38 15.55; Zn102 -2.06 6.37 15.48; O103 -1.55 9.84 17.21; O106 -2.92 4.77 16.72; H109 -1.13 10.76 17.30; H112 -2.79 4.98 17.65; Mo115 -0.85 8.30 18.20; O116 0.64 8.10 17.36; O117 -2.07 7.37 17.42; Cl118 -0.72 9.91 19.91; Cl119 -0.55 6.74 19.90", "the saddle": "Zn92 0.92 8.02 15.23; Zn93 -4.74 4.87 15.72; Zn97 -2.04 9.58 15.21; Zn99 -1.91 3.38 15.53; Zn102 -2.07 6.29 15.42; O103 -1.89 9.45 17.36; O106 -2.88 4.84 16.70; H109 -2.85 9.06 17.79; H112 -2.74 5.05 17.63; Mo115 -0.67 8.27 18.10; O116 0.83 8.61 17.35; O117 -1.01 6.66 17.72; Cl118 -3.87 8.12 18.68; Cl119 -0.39 8.54 20.32", "the path's end": "Zn92 0.89 8.00 15.32; Zn93 -4.72 4.88 15.71; Zn97 -2.04 9.57 15.29; Zn99 -1.89 3.40 15.53; Zn102 -2.08 6.31 15.34; O103 -1.92 9.42 17.37; O106 -2.81 4.93 16.69; H109 -3.47 9.36 18.41; H112 -2.61 5.15 17.61; Mo115 -0.77 8.41 18.27; O116 0.70 8.26 17.35; O117 -1.45 6.86 18.46; Cl118 -4.27 9.15 19.42; Cl119 -0.33 9.34 20.28"}, "notes_on_the_results": {"doubts": ["The path's start lies 0.61 eV above the adsorbed complex. No path up to it was converged, so a higher saddle may lie there. Or a much easier way may start from that complex.", "By the adsorbed complex, O106–H112 parted too. The equation doesn't show that, and the energies include it."]}, "run_times": ["search for the step's paths with the learned potential PET-MAD and D3(BJ) (119 atoms): 16,003 s on 16 vCPUs (AMD EPYC).", "first guesses at the step's saddles with the learned potential PET-MAD and D3(BJ) (119 atoms): 628 s on 16 vCPUs (AMD EPYC).", "searches for saddles and their ends with a learned potential, and not DFT, 3 runs (119 atoms): 70 to 739 s each on one shared H100.", "turning groups about their bonds, with no energies: 3 s on 4 vCPUs (AMD EPYC).", "relaxations with a learned potential, and not DFT, 2 runs (117 to 119 atoms): 32 to 41 s each on one shared H100.", "checks of the proposed structures with the learned potential PET-MAD and D3(BJ), 2 runs (119 atoms): 117 to 740 s each on 8 vCPUs (AMD EPYC, Intel Xeon).", "r²SCAN+rVV10 relaxation in our DFT code, with the learned potential PET-MAD choosing the steps, 9 runs (114 to 119 atoms): 33 to 259 s each on 16 vCPUs (AMD EPYC).", "r²SCAN+rVV10 single point in our DFT code, with a search for lower electronic states, 12 runs (114 to 119 atoms): 41 to 133 s each on 16 vCPUs (AMD EPYC).", "r²SCAN+rVV10 relaxation of a molecule in our DFT code, with the learned potential PET-MAD choosing the steps, 2 runs (2 to 5 atoms): 17 to 19 s each on 8 vCPUs (AMD EPYC).", "r²SCAN+rVV10 single point of a molecule in our DFT code, with a search for lower electronic states, 2 runs (2 to 5 atoms): 20 to 25 s each on 8 vCPUs (AMD EPYC).", "r²SCAN+rVV10 search for saddles and their ends in our DFT code, with the learned potential PET-MAD choosing the steps (119 atoms): 1,169 s on 16 vCPUs (AMD EPYC).", "search for the lowest product with the learned potential PET-MAD and D3(BJ) (119 atoms): 595 s on 16 vCPUs (AMD EPYC).", "rev-vdW-DF2 single point in our DFT code, with a search for lower electronic states, 2 runs (114 to 117 atoms): 48 to 70 s each on 16 vCPUs (AMD EPYC, Intel Xeon).", "RPBE single point in our DFT code, with a search for lower electronic states, 2 runs (114 to 117 atoms): 33 to 44 s each on 16 vCPUs (AMD EPYC).", "HSE06-D3(BJ) single point in our DFT code, with a search for lower electronic states, 2 runs (114 to 117 atoms): 14 to 16 s each on one H200.", "ωB97M-V single point in our DFT code, with a search for lower electronic states, 2 runs (114 to 117 atoms): 21 to 29 s each on one H200.", "rev-vdW-DF2 single point of a molecule in our DFT code, with a search for lower electronic states, 2 runs (2 to 5 atoms): 17 to 18 s each on 8 vCPUs (AMD EPYC).", "RPBE single point of a molecule in our DFT code, with a search for lower electronic states, 2 runs (2 to 5 atoms): 9 to 10 s each on 8 vCPUs (AMD EPYC).", "HSE06-D3(BJ) single point of a molecule in our DFT code, with a search for lower electronic states, 2 runs (2 to 5 atoms): 16 to 19 s each on 8 vCPUs (AMD EPYC).", "ωB97M-V single point of a molecule in our DFT code, with a search for lower electronic states, 2 runs (2 to 5 atoms): 39 to 56 s each on 8 vCPUs (AMD EPYC, Intel Xeon).", "rev-vdW-DF2 single points on 4 structures in our DFT code, with a search for lower electronic states (119 atoms): 235 s on 16 vCPUs (AMD EPYC).", "RPBE single points on 4 structures in our DFT code, with a search for lower electronic states (119 atoms): 200 s on 16 vCPUs (AMD EPYC).", "HSE06-D3(BJ) single points on 4 structures in our DFT code, with a search for lower electronic states (119 atoms): 51 s on one H200.", "ωB97M-V single points on 4 structures in our DFT code, with a search for lower electronic states (119 atoms): 97 s on one H200.", "r²SCAN+rVV10 force constants by finite differences in our DFT code, 5 runs (114 to 119 atoms): 477 to 982 s each on 16 vCPUs (AMD EPYC, Intel Xeon).", "r²SCAN+rVV10 force constants by finite differences in our DFT code, 2 runs (2 to 5 atoms): 35 to 70 s each on 8 vCPUs (AMD EPYC)."]}